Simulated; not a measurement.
{"formula": "Zr2Pt3Al5", "space_group": "Cmc2_1", "property": "electric field gradients and quadrupole couplings", "method": {"name": "r²SCAN", "program": "dft", "known_error": "These runs use's own PAW data, which differ from the ground state's."}, "notes": ["The gradients are for atoms at rest. Vzz is the tensor's principal value of largest size. A coupling is the size of eQVzz/h, for the isotope's tabulated quadrupole moment Q (Stone, IAEA, INDC(NDS)-0833, 2021). A site's number counts its element's sites in the structure's order.", "Spin–orbit coupling is left out, which can move the gradients at and beside Pt. In our tests it moved some heavy elements' by next to nothing, and Bi's in Bi₂Se₃ by over half."], "caution": "Some of these results are doubtful; see the notes after them.", "structure": {"cell": {"a": 4.176, "b": 24.406, "c": 6.636}, "sites": [["Zr", "4a", 0, 0.0205, 0], ["Zr", "4a", 0, 0.3272, 0.0224], ["Pt", "4a", 0, 0.1068, 0.7453], ["Pt", "4a", 0, 0.2747, 0.5434], ["Pt", "4a", 0, 0.4508, 0.7735], ["Al", "4a", 0, 0.1, 0.361], ["Al", "4a", 0, 0.2069, 0.8325], ["Al", "4a", 0, 0.2115, 0.2462], ["Al", "4a", 0, 0.3771, 0.4974], ["Al", "4a", 0, 0.4477, 0.1611]], "relaxed_in": "r²SCAN", "starting_structure": "a calculated one from the Alexandria database"}, "values": {"sites": {"Zr1": {"Vzz_1e21_V_per_m2": -5.48, "asymmetry": 0.63, "isotope": "91Zr", "quadrupole_coupling_size_MHz": 23.3, "highest_NQR_line_MHz": 6.56}, "Zr2": {"Vzz_1e21_V_per_m2": 5.87, "asymmetry": 0.45, "isotope": "91Zr", "quadrupole_coupling_size_MHz": 25.0, "highest_NQR_line_MHz": 7.24}, "Pt1": {"Vzz_1e21_V_per_m2": 14.9, "asymmetry": 0.02, "Vzz_axis": "at 57° to its shortest bond (to Al)"}, "Pt2": {"Vzz_1e21_V_per_m2": 10.2, "asymmetry": 0.06, "Vzz_axis": "at 55° to its shortest bond (to Al)"}, "Pt3": {"Vzz_1e21_V_per_m2": -5.86, "asymmetry": 0.63, "Vzz_axis": "along a"}, "Al1": {"Vzz_1e21_V_per_m2": 3.5, "asymmetry": 0.08, "isotope": "27Al", "quadrupole_coupling_size_MHz": 12.4, "highest_NQR_line_MHz": 3.72}, "Al2": {"Vzz_1e21_V_per_m2": -0.73, "asymmetry": 0.95, "isotope": "27Al", "quadrupole_coupling_size_MHz": 2.58, "highest_NQR_line_MHz": 0.689}, "Al3": {"Vzz_1e21_V_per_m2": 1.84, "asymmetry": 0.24, "isotope": "27Al", "quadrupole_coupling_size_MHz": 6.53, "highest_NQR_line_MHz": 1.94}, "Al4": {"Vzz_1e21_V_per_m2": -2.79, "asymmetry": 0.1, "isotope": "27Al", "quadrupole_coupling_size_MHz": 9.88, "highest_NQR_line_MHz": 2.96}, "Al5": {"Vzz_1e21_V_per_m2": 1.36, "asymmetry": 0.12, "isotope": "27Al", "quadrupole_coupling_size_MHz": 4.81, "highest_NQR_line_MHz": 1.44}}}, "ground_state": {"method": "r²SCAN", "program": "dft", "energy_above_hull_meV_per_atom": 14, "magnetic_order": "none"}, "notes_on_the_results": {"notes": ["By Löwdin's projections in the DFT code, Pt1's d orbitals hold 8.97 electrons, and dxy + dx²−y² − (dxz + dyz)/2 − dz² is −0.05, with z along the axis of Vzz; Pt2's d orbitals hold 9.02 electrons, and dxy + dx²−y² − (dxz + dyz)/2 − dz² is 0.00, with z along the axis of Vzz; Pt3's d orbitals hold 8.94 electrons, and dxy + dx²−y² − (dxz + dyz)/2 − dz² is +0.02, with z along the axis of Vzz. These counts move charge from anions to cations, so they compare only between sites with like neighbours, and to about 0.03 electron. A positive imbalance makes Vzz more positive, but uneven p orbitals, which aren't counted, often outweigh it.", "The gradient at Pt1, Pt2 and Pt3 is what is left of large parts that cancel.", "At Zr1, Zr2, Al1, Al2, Al3, Al4 and Al5, a coarser mesh of k-points may change the gradient by up to a quarter, or by 0.04 × 10²¹ V/m² where it is small.", "We haven't compared a gradient at Pt1, Pt2 and Pt3 with measurement, so the known error doesn't cover it.", "Where the asymmetry is near 1, Vzz's sign and axis say little."]}, "run_times": {"this_property": ["r²SCAN single point with electric field gradients (20 atoms, 560 k-points): 4.5 min on 4 vCPUs (Intel Xeon).", "r²SCAN single point with electric field gradients on a coarser k-mesh as a check (20 atoms, 336 k-points): 3.0 min on 4 vCPUs (Intel Xeon).", "r²SCAN single point (20 atoms, 336 k-points): 38 s on 16 vCPUs (AMD EPYC).", "Together these used 40 vCPU-minutes."]}}